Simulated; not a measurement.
{"material": "amorphous Al₀.₆Mg₀.₄O₁.₁₁N₀.₁₂ on GaN", "family": "amorphous insulators on GaN and silicon carbide", "design": {"channel": "GaN", "host": "Al", "guest": "Mg", "share": 0.4, "nitrogen": 0.1}, "what": "one periodic stack of amorphous Al₀.₆Mg₀.₄O₁.₁₁N₀.₁₂ and GaN(0001), with two interfaces", "formula": "Al36Ga120Mg24H18N128O75", "method": "Quenched from the melt with the learned potential PET-MAD, and partly relaxed in r²SCAN with the channel's inner planes held. The barriers use this stack's line-up, HSE06 edges for the channel, and dielectric-dependent PBE0 edges for the vibrating glass. The channel is two mirrored halves, whose backs are capped with hydrogen and face each other across a gap.", "check_against_measurements": {"summary": "Barriers for holes were compared with 18 photoemission values from three groups, mostly of simple oxides on GaN. A change of insulator within one group's values was 0.63 eV off, against 1.03 eV for predicting no change, but among the metal oxides alone it was hardly better than predicting no change. Barriers for electrons failed the same check (1.6 eV off, no better than no change), and oxynitrides, the interface's own dipole and the other properties are unchecked.", "properties": {"barrier for holes": {"bar": "missed, with an error in a change of 0.63 eV, where 0.5 was allowed and predicting no change gives 1.03", "least_change_taken_as_resolved": "0.65 eV"}}, "failed": {"barrier for electrons": "an error in a change of 1.63 eV, against a bar of 0.50 and 1.60 for predicting no change"}}, "known_limit": "Against 12 measured cases on GaN and SiC, ten of this method's conduction edges were within about 0.8 eV, as often high as low. MgO's was about 3 eV too low, and that of an oxide of Al and Ti 1.5 eV too high. So a change in the barrier for electrons between insulators was no better than predicting none.", "caveats": ["By our own rule, a cell is partly crystallised if its cations' strongest Bragg peak is over half a perfect crystal's. Glassy ones have 0.15 to 0.4 of it, and some lie between.", "The hybrid's gaps of these glasses can miss those of real films by about 2 eV either way. Silica's is 9.9 eV against a measured 8.9 (Afanas'ev and Stesmans, 2000), and MgO's barriers on GaN are 2.3 eV for holes and 0.1 for electrons, against a measured 1.2 and 2.8 (Supardan and colleagues, 2019)."], "against_photoemission": "This very pair wasn't compared. In the check's Al₂O₃ on GaN, the insulator's conduction edge over the channel's valence edge is 0.13 eV above the median of 3 series of measurements (whose values span 0.8 eV), and the barrier for holes is within 0.1 eV of the median of 2 series of measurements (whose values span 0.8 eV). In the check's Al₀.₆₄Ti₀.₃₆O₁.₆₈ on GaN, the insulator's conduction edge over the channel's valence edge is 1.55 eV above one group's measured value, and the barrier for holes is 0.66 eV above one group's measured value. Nitrogen moves the valence edge, and this design may miss by another amount.", "quench_ps": 13.8, "partly_crystallised": false, "strongest_bragg_peak_of_the_cations": 0.34, "barriers_ev": {"electrons": 1.679, "holes": 1.07}, "r2scan_gap_at_one_k_point_ev": 1.782, "largest_force_left_ev_angstrom": 0.089, "structure_from_learned_potential": {"lattice_angstrom": [[9.567, 5.524, 0.0], [-9.567, 5.524, 0.0], [0.0, 0.0, 46.023]], "sites_fractional": [["Ga", 0.0027, 0.5054, 0.6088], ["Ga", 0.1687, 0.8408, 0.6087], ["Ga", 0.0041, 0.0018, 0.6101], ["Ga", 0.1639, 0.3338, 0.6102], ["Ga", 0.3322, 0.6698, 0.6088], ["Ga", 0.3331, 0.1726, 0.6064], ["Ga", 0.4982, 0.5034, 0.6071], ["Ga", 0.6671, 0.8366, 0.6067], ["Ga", 0.5029, 0.004, 0.6072], ["Ga", 0.667, 0.3398, 0.6136], ["Ga", 0.8332, 0.671, 0.6103], ["Ga", 0.839, 0.1726, 0.6091], ["N", 0.1693, 0.6747, 0.595], ["N", 0.3368, 0.0054, 0.5951], ["N", 0.165, 0.1692, 0.5947], ["N", 0.3298, 0.5021, 0.5956], ["N", 0.4999, 0.8359, 0.5945], ["N", 0.5034, 0.3381, 0.5956], ["N", 0.6674, 0.6697, 0.5946], ["N", 0.8368, 0.0035, 0.5964], ["N", 0.67, 0.174, 0.5965], ["N", 0.8312, 0.5027, 0.5972], ["N", 0.9996, 0.8342, 0.5955], ["N", 0.0013, 0.3372, 0.5949], ["Ga", 0.1669, 0.6676, 0.5529], ["Ga", 0.3335, 0.0, 0.5526], ["Ga", 0.1658, 0.1671, 0.5528], ["Ga", 0.3321, 0.4998, 0.553], ["Ga", 0.4995, 0.8332, 0.5524], ["Ga", 0.5018, 0.334, 0.5531], ["Ga", 0.6674, 0.6669, 0.5526], ["Ga", 0.8346, 0.0011, 0.5532], ["Ga", 0.6678, 0.1688, 0.5536], ["Ga", 0.8324, 0.4999, 0.5541], ["Ga", 0.9995, 0.8331, 0.5532], ["Ga", 0.0005, 0.3339, 0.553], ["N", 0.0, 0.5, 0.5393], ["N", 0.1667, 0.8333, 0.5393], ["N", 0.0, 0.0, 0.5393], ["N", 0.1667, 0.3333, 0.5393], ["N", 0.3333, 0.6667, 0.5393], ["N", 0.3333, 0.1667, 0.5393], ["N", 0.5, 0.5, 0.5393], ["N", 0.6667, 0.8333, 0.5393], ["N", 0.5, 0.0, 0.5393], ["N", 0.6667, 0.3333, 0.5393], ["N", 0.8333, 0.6667, 0.5393], ["N", 0.8333, 0.1667, 0.5393], ["Ga", 0.0, 0.5, 0.4968], ["Ga", 0.1667, 0.8333, 0.4968], ["Ga", 0.0, 0.0, 0.4968], ["Ga", 0.1667, 0.3333, 0.4968], ["Ga", 0.3333, 0.6667, 0.4968], ["Ga", 0.3333, 0.1667, 0.4968], ["Ga", 0.5, 0.5, 0.4968], ["Ga", 0.6667, 0.8333, 0.4968], ["Ga", 0.5, 0.0, 0.4968], ["Ga", 0.6667, 0.3333, 0.4968], ["Ga", 0.8333, 0.6667, 0.4968], ["Ga", 0.8333, 0.1667, 0.4968], ["N", 0.1667, 0.6667, 0.4829], ["N", 0.3333, 1.0, 0.4829], ["N", 0.1667, 0.1667, 0.4829], ["N", 0.3333, 0.5, 0.4829], ["N", 0.5, 0.8333, 0.4829], ["N", 0.5, 0.3333, 0.4829], ["N", 0.6667, 0.6667, 0.4829], ["N", 0.8333, 1.0, 0.4829], ["N", 0.6667, 0.1667, 0.4829], ["N", 0.8333, 0.5, 0.4829], ["N", 0.0, 0.8333, 0.4829], ["N", 1.0, 0.3333, 0.4829], ["Ga", 0.1667, 0.6667, 0.4403], ["Ga", 0.3333, 1.0, 0.4403], ["Ga", 0.1667, 0.1667, 0.4403], ["Ga", 0.3333, 0.5, 0.4403], ["Ga", 0.5, 0.8333, 0.4403], ["Ga", 0.5, 0.3333, 0.4403], ["Ga", 0.6667, 0.6667, 0.4403], ["Ga", 0.8333, 1.0, 0.4403], ["Ga", 0.6667, 0.1667, 0.4403], ["Ga", 0.8333, 0.5, 0.4403], ["Ga", 0.0, 0.8333, 0.4403], ["Ga", 1.0, 0.3333, 0.4403], ["N", 0.0, 0.5, 0.4264], ["N", 0.1667, 0.8333, 0.4264], ["N", 0.0, 0.0, 0.4264], ["N", 0.1667, 0.3333, 0.4264], ["N", 0.3333, 0.6667, 0.4264], ["N", 0.3333, 0.1667, 0.4264], ["N", 0.5, 0.5, 0.4264], ["N", 0.6667, 0.8333, 0.4264], ["N", 0.5, 0.0, 0.4264], ["N", 0.6667, 0.3333, 0.4264], ["N", 0.8333, 0.6667, 0.4264], ["N", 0.8333, 0.1667, 0.4264], ["Ga", 0.0, 0.5, 0.3839], ["Ga", 0.1667, 0.8333, 0.3839], ["Ga", 0.0, 0.0, 0.3839], ["Ga", 0.1667, 0.3333, 0.3839], ["Ga", 0.3333, 0.6667, 0.3839], ["Ga", 0.3333, 0.1667, 0.3839], ["Ga", 0.5, 0.5, 0.3839], ["Ga", 0.6667, 0.8333, 0.3839], ["Ga", 0.5, 0.0, 0.3839], ["Ga", 0.6667, 0.3333, 0.3839], ["Ga", 0.8333, 0.6667, 0.3839], ["Ga", 0.8333, 0.1667, 0.3839], ["N", 0.1667, 0.6667, 0.37], ["N", 0.3333, 1.0, 0.37], ["N", 0.1667, 0.1667, 0.37], ["N", 0.3333, 0.5, 0.37], ["N", 0.5, 0.8333, 0.37], ["N", 0.5, 0.3333, 0.37], ["N", 0.6667, 0.6667, 0.37], ["N", 0.8333, 1.0, 0.37], ["N", 0.6667, 0.1667, 0.37], ["N", 0.8333, 0.5, 0.37], ["N", 0.0, 0.8333, 0.37], ["N", 1.0, 0.3333, 0.37], ["H", 0.3333, 1.0, 0.3478], ["H", 0.1667, 0.1667, 0.3478], ["H", 0.3333, 0.5, 0.3478], ["H", 0.5, 0.8333, 0.3478], ["H", 0.6667, 0.6667, 0.3478], ["H", 0.6667, 0.1667, 0.3478], ["H", 0.8333, 0.5, 0.3478], ["H", 0.0, 0.8333, 0.3478], ["H", 1.0, 0.3333, 0.3478], ["Ga", 0.9952, 0.4934, 0.9993], ["Ga", 0.1648, 0.8324, 0.9996], ["Ga", 0.994, 0.9922, 0.9991], ["Ga", 0.1669, 0.3298, 0.0007], ["Ga", 0.3335, 0.6658, 0.0023], ["Ga", 0.3333, 0.1671, 0.0018], ["Ga", 0.5008, 0.5013, 0.0009], ["Ga", 0.6686, 0.8303, 0.9956], ["Ga", 0.5011, 0.0001, 0.0026], ["Ga", 0.6652, 0.3317, 0.0004], ["Ga", 0.8313, 0.6625, 0.9977], ["Ga", 0.831, 0.1584, 0.0019], ["N", 0.1628, 0.6629, 0.0127], ["N", 0.3319, 0.9989, 0.0146], ["N", 0.1634, 0.1616, 0.0137], ["N", 0.3314, 0.4977, 0.0142], ["N", 0.5035, 0.8334, 0.0138], ["N", 0.4992, 0.3342, 0.0145], ["N", 0.6674, 0.6673, 0.0133], ["N", 0.829, 0.992, 0.014], ["N", 0.6679, 0.1663, 0.0142], ["N", 0.8321, 0.4967, 0.0134], ["N", 0.9982, 0.8271, 0.0136], ["N", 0.9988, 0.3288, 0.0139], ["Ga", 0.1656, 0.6663, 0.0561], ["Ga", 0.3327, 0.9995, 0.0569], ["Ga", 0.1656, 0.1655, 0.0564], ["Ga", 0.3333, 0.4994, 0.0568], ["Ga", 0.5022, 0.8336, 0.0564], ["Ga", 0.5002, 0.3338, 0.0568], ["Ga", 0.6677, 0.6679, 0.0557], ["Ga", 0.8323, 0.9976, 0.0562], ["Ga", 0.6672, 0.1672, 0.0569], ["Ga", 0.8334, 0.5004, 0.056], ["Ga", 0.9994, 0.8321, 0.0559], ["Ga", 0.0001, 0.3332, 0.0565], ["N", 0.0, 0.5, 0.0703], ["N", 0.1667, 0.8333, 0.0703], ["N", 0.0, 0.0, 0.0703], ["N", 0.1667, 0.3333, 0.0703], ["N", 0.3333, 0.6667, 0.0703], ["N", 0.3333, 0.1667, 0.0703], ["N", 0.5, 0.5, 0.0703], ["N", 0.6667, 0.8333, 0.0703], ["N", 0.5, 0.0, 0.0703], ["N", 0.6667, 0.3333, 0.0703], ["N", 0.8333, 0.6667, 0.0703], ["N", 0.8333, 0.1667, 0.0703], ["Ga", 0.0, 0.5, 0.1129], ["Ga", 0.1667, 0.8333, 0.1129], ["Ga", 0.0, 0.0, 0.1129], ["Ga", 0.1667, 0.3333, 0.1129], ["Ga", 0.3333, 0.6667, 0.1129], ["Ga", 0.3333, 0.1667, 0.1129], ["Ga", 0.5, 0.5, 0.1129], ["Ga", 0.6667, 0.8333, 0.1129], ["Ga", 0.5, 0.0, 0.1129], ["Ga", 0.6667, 0.3333, 0.1129], ["Ga", 0.8333, 0.6667, 0.1129], ["Ga", 0.8333, 0.1667, 0.1129], ["N", 0.1667, 0.6667, 0.1268], ["N", 0.3333, 1.0, 0.1268], ["N", 0.1667, 0.1667, 0.1268], ["N", 0.3333, 0.5, 0.1268], ["N", 0.5, 0.8333, 0.1268], ["N", 0.5, 0.3333, 0.1268], ["N", 0.6667, 0.6667, 0.1268], ["N", 0.8333, 1.0, 0.1268], ["N", 0.6667, 0.1667, 0.1268], ["N", 0.8333, 0.5, 0.1268], ["N", 0.0, 0.8333, 0.1268], ["N", 1.0, 0.3333, 0.1268], ["Ga", 0.1667, 0.6667, 0.1693], ["Ga", 0.3333, 1.0, 0.1693], ["Ga", 0.1667, 0.1667, 0.1693], ["Ga", 0.3333, 0.5, 0.1693], ["Ga", 0.5, 0.8333, 0.1693], ["Ga", 0.5, 0.3333, 0.1693], ["Ga", 0.6667, 0.6667, 0.1693], ["Ga", 0.8333, 1.0, 0.1693], ["Ga", 0.6667, 0.1667, 0.1693], ["Ga", 0.8333, 0.5, 0.1693], ["Ga", 0.0, 0.8333, 0.1693], ["Ga", 1.0, 0.3333, 0.1693], ["N", 0.0, 0.5, 0.1832], ["N", 0.1667, 0.8333, 0.1832], ["N", 0.0, 0.0, 0.1832], ["N", 0.1667, 0.3333, 0.1832], ["N", 0.3333, 0.6667, 0.1832], ["N", 0.3333, 0.1667, 0.1832], ["N", 0.5, 0.5, 0.1832], ["N", 0.6667, 0.8333, 0.1832], ["N", 0.5, 0.0, 0.1832], ["N", 0.6667, 0.3333, 0.1832], ["N", 0.8333, 0.6667, 0.1832], ["N", 0.8333, 0.1667, 0.1832], ["Ga", 0.0, 0.5, 0.2257], ["Ga", 0.1667, 0.8333, 0.2257], ["Ga", 0.0, 0.0, 0.2257], ["Ga", 0.1667, 0.3333, 0.2257], ["Ga", 0.3333, 0.6667, 0.2257], ["Ga", 0.3333, 0.1667, 0.2257], ["Ga", 0.5, 0.5, 0.2257], ["Ga", 0.6667, 0.8333, 0.2257], ["Ga", 0.5, 0.0, 0.2257], ["Ga", 0.6667, 0.3333, 0.2257], ["Ga", 0.8333, 0.6667, 0.2257], ["Ga", 0.8333, 0.1667, 0.2257], ["N", 0.1667, 0.6667, 0.2396], ["N", 0.3333, 1.0, 0.2396], ["N", 0.1667, 0.1667, 0.2396], ["N", 0.3333, 0.5, 0.2396], ["N", 0.5, 0.8333, 0.2396], ["N", 0.5, 0.3333, 0.2396], ["N", 0.6667, 0.6667, 0.2396], ["N", 0.8333, 1.0, 0.2396], ["N", 0.6667, 0.1667, 0.2396], ["N", 0.8333, 0.5, 0.2396], ["N", 0.0, 0.8333, 0.2396], ["N", 1.0, 0.3333, 0.2396], ["H", 0.3333, 1.0, 0.2618], ["H", 0.1667, 0.1667, 0.2618], ["H", 0.3333, 0.5, 0.2618], ["H", 0.5, 0.8333, 0.2618], ["H", 0.6667, 0.6667, 0.2618], ["H", 0.6667, 0.1667, 0.2618], ["H", 0.8333, 0.5, 0.2618], ["H", 0.0, 0.8333, 0.2618], ["H", 1.0, 0.3333, 0.2618], ["Mg", 0.5982, 0.1981, 0.7764], ["Al", 0.5096, 0.0027, 0.8966], ["O", 0.815, 0.6381, 0.9586], ["O", 0.6774, 0.9875, 0.8179], ["Al", 0.7664, 0.0363, 0.7827], ["Mg", 0.9285, 0.8255, 0.6795], ["O", 0.371, 0.0816, 0.6927], ["O", 0.9835, 0.9843, 0.8568], ["O", 0.1765, 0.2364, 0.8175], ["Al", 0.0873, 0.6413, 0.844], ["O", 0.8473, 0.1442, 0.9612], ["Mg", 0.3666, 0.257, 0.826], ["O", 0.6126, 0.2195, 0.8181], ["O", 0.9278, 0.0456, 0.7962], ["O", 0.1591, 0.039, 0.7584], ["O", 0.4425, 0.0267, 0.7562], ["Al", 0.5969, 0.5866, 0.8307], ["Al", 0.7877, 0.5372, 0.7525], ["Mg", 0.3555, 0.8261, 0.7792], ["O", 0.6195, 0.6639, 0.6992], ["O", 0.919, 0.4265, 0.6989], ["O", 0.155, 0.3262, 0.65], ["O", 0.3117, 0.9487, 0.8079], ["Al", 0.7896, 0.5385, 0.8785], ["Al", 0.5301, 0.8244, 0.8381], ["O", 0.8427, 0.1834, 0.6499], ["Al", 0.3323, 0.9608, 0.8451], ["Mg", 0.2681, 0.6352, 0.8921], ["Mg", 0.1698, 0.6927, 0.6639], ["O", 0.1534, 0.5194, 0.8511], ["Mg", 0.8736, 0.7956, 0.9326], ["O", 0.0323, 0.2561, 0.7052], ["O", 0.485, 0.0079, 0.9612], ["Mg", 0.0625, 0.8705, 0.7339], ["Mg", 0.3292, 0.425, 0.6704], ["Mg", 0.1365, 0.1962, 0.7755], ["Mg", 0.7974, 0.8039, 0.8589], ["O", 0.3415, 0.1738, 0.9602], ["N", 0.6759, 0.1741, 0.7015], ["Mg", 0.4696, 0.6395, 0.7793], ["Mg", 0.7572, 0.4181, 0.8199], ["Al", 0.6789, 0.1542, 0.6627], ["Al", 0.5523, 0.4963, 0.7155], ["Mg", 0.837, 0.8367, 0.7842], ["Al", 0.3426, 0.6756, 0.7166], ["O", 0.6801, 0.0507, 0.9096], ["O", 0.1931, 0.6755, 0.705], ["O", 0.1818, 0.862, 0.6493], ["O", 0.3408, 0.1197, 0.8571], ["Al", 0.6459, 0.6666, 0.6606], ["O", 0.986, 0.9675, 0.9602], ["O", 0.7752, 0.2278, 0.8633], ["Al", 0.9966, 0.2984, 0.9486], ["Al", 0.4772, 0.528, 0.8848], ["O", 0.7092, 0.8802, 0.7572], ["O", 0.9751, 0.716, 0.7056], ["O", 0.101, 0.6153, 0.9104], ["Al", 0.9379, 0.3626, 0.775], ["Mg", 0.274, 0.4395, 0.8327], ["O", 0.0245, 0.6716, 0.8128], ["O", 0.4216, 0.7416, 0.8088], ["N", 0.4969, 0.9626, 0.8577], ["Al", 0.0494, 0.0407, 0.8928], ["O", 0.345, 0.7021, 0.6494], ["N", 0.4494, 0.4768, 0.8069], ["O", 0.1993, 0.8, 0.8614], ["O", 0.1808, 0.8189, 0.7604], ["O", 0.215, 0.1764, 0.9075], ["Al", 0.0172, 0.59, 0.7172], ["Al", 0.4896, 0.664, 0.945], ["O", 0.031, 0.9954, 0.6495], ["O", 0.8923, 0.7235, 0.7624], ["O", 0.2982, 0.5049, 0.706], ["O", 0.4365, 0.3509, 0.6942], ["Al", 0.6765, 0.8358, 0.7184], ["O", 0.2786, 0.305, 0.7441], ["O", 0.6979, 0.4647, 0.7179], ["Al", 0.2036, 0.0152, 0.6665], ["N", 0.6452, 0.307, 0.6556], ["O", 0.1586, 0.3237, 0.9597], ["O", 0.8059, 0.6873, 0.65], ["O", 0.6312, 0.3111, 0.9609], ["O", 0.1981, 0.8535, 0.9587], ["Mg", 0.9904, 0.0933, 0.6814], ["N", 0.783, 0.1906, 0.7653], ["Al", 0.9572, 0.3681, 0.8493], ["O", 0.3837, 0.7044, 0.7521], ["O", 0.5082, 0.8342, 0.7014], ["Mg", 0.1656, 0.0172, 0.9437], ["Al", 0.4903, 0.3977, 0.7768], ["Mg", 0.0112, 0.3615, 0.6688], ["Al", 0.947, 0.4761, 0.9224], ["Al", 0.7633, 0.9974, 0.9367], ["N", 0.5518, 0.6844, 0.8591], ["O", 0.3646, 0.3752, 0.8637], ["O", 0.671, 0.4214, 0.7788], ["O", 0.4616, 0.1316, 0.909], ["O", 0.487, 0.5119, 0.9604], ["O", 0.67, 0.4914, 0.8488], ["O", 0.9207, 0.5143, 0.8597], ["O", 0.0323, 0.5214, 0.6472], ["Mg", 0.4905, 0.0253, 0.7161], ["Al", 0.1748, 0.3663, 0.7292], ["O", 0.5358, 0.9986, 0.6483], ["O", 0.4032, 0.2147, 0.7838], ["O", 0.638, 0.8132, 0.6475], ["Mg", 0.1535, 0.8036, 0.9023], ["O", 0.4997, 0.5186, 0.6472], ["Mg", 0.6621, 0.4773, 0.9382], ["Al", 0.0118, 0.1173, 0.8318], ["Mg", 0.3258, 0.3441, 0.9382], ["O", 0.9758, 0.4436, 0.9598], ["O", 0.7887, 0.4558, 0.911], ["O", 0.9549, 0.3188, 0.9123], ["O", 0.3638, 0.845, 0.9114], ["Al", 0.5041, 0.8365, 0.662], ["Al", 0.4663, 0.2385, 0.6713], ["Al", 0.74, 0.3628, 0.694], ["O", 0.3598, 0.6976, 0.9618], ["O", 0.7456, 0.738, 0.8179], ["Al", 0.296, 0.0231, 0.7755], ["O", 0.1126, 0.0117, 0.6991], ["O", 0.0835, 0.3519, 0.7618], ["O", 0.5454, 0.5382, 0.7512], ["O", 0.8276, 0.9272, 0.6983], ["Al", 0.3458, 0.8411, 0.9491], ["O", 0.922, 0.3784, 0.8125], ["O", 0.3249, 0.1726, 0.6467], ["Al", 0.3781, 0.2349, 0.8875], ["Al", 0.6457, 0.1116, 0.8385], ["Mg", 0.8486, 0.2151, 0.7235], ["O", 0.496, 0.3992, 0.9087], ["Al", 0.49, 0.1629, 0.9467], ["O", 0.987, 0.2229, 0.8581], ["Al", 0.8526, 0.1673, 0.8897], ["Mg", 0.2743, 0.1539, 0.7227], ["N", 0.6617, 0.8231, 0.9527], ["O", 0.7994, 0.6929, 0.8921], ["Al", 0.0301, 0.6879, 0.7766], ["N", 0.9507, 0.5226, 0.7551], ["O", 0.0593, 0.9035, 0.91], ["O", 0.3959, 0.5803, 0.9121], ["O", 0.8995, 0.0455, 0.908]]}, "structure_after_r2scan": {"lattice_angstrom": [[9.567, 5.524, 0.0], [-9.567, 5.524, 0.0], [0.0, 0.0, 46.023]], "sites_fractional": [["Ga", 0.0033, 0.5043, 0.6091], ["Ga", 0.1687, 0.8394, 0.6091], ["Ga", 0.0047, 0.0012, 0.6107], ["Ga", 0.1649, 0.3337, 0.6104], ["Ga", 0.333, 0.6696, 0.6091], ["Ga", 0.3335, 0.1716, 0.6071], ["Ga", 0.4985, 0.5027, 0.6076], ["Ga", 0.6674, 0.8352, 0.6073], ["Ga", 0.5037, 0.0029, 0.6075], ["Ga", 0.6672, 0.3386, 0.6138], ["Ga", 0.8332, 0.6701, 0.6106], ["Ga", 0.8393, 0.1718, 0.6093], ["N", 0.1699, 0.674, 0.5951], ["N", 0.3373, 0.0045, 0.5954], ["N", 0.1658, 0.1685, 0.595], ["N", 0.3309, 0.5022, 0.5956], ["N", 0.501, 0.8354, 0.5945], ["N", 0.5034, 0.3373, 0.5958], ["N", 0.6677, 0.6689, 0.5947], ["N", 0.837, 0.0023, 0.5966], ["N", 0.6702, 0.173, 0.5964], ["N", 0.8319, 0.5021, 0.5973], ["N", 0.9998, 0.8335, 0.5957], ["N", 0.0018, 0.3364, 0.595], ["Ga", 0.167, 0.6677, 0.5532], ["Ga", 0.3336, 0.0, 0.5529], ["Ga", 0.1658, 0.1671, 0.5531], ["Ga", 0.3322, 0.4999, 0.5533], ["Ga", 0.4996, 0.8331, 0.5526], ["Ga", 0.5017, 0.334, 0.5534], ["Ga", 0.6674, 0.6668, 0.5528], ["Ga", 0.8347, 0.0009, 0.5536], ["Ga", 0.6678, 0.1688, 0.5538], ["Ga", 0.8325, 0.4999, 0.5544], ["Ga", 0.9996, 0.833, 0.5535], ["Ga", 0.0007, 0.3339, 0.5532], ["N", 0.0, 0.5, 0.5393], ["N", 0.1667, 0.8333, 0.5393], ["N", 0.0, 0.0, 0.5393], ["N", 0.1667, 0.3333, 0.5393], ["N", 0.3333, 0.6667, 0.5393], ["N", 0.3333, 0.1667, 0.5393], ["N", 0.5, 0.5, 0.5393], ["N", 0.6667, 0.8333, 0.5393], ["N", 0.5, 0.0, 0.5393], ["N", 0.6667, 0.3333, 0.5393], ["N", 0.8333, 0.6667, 0.5393], ["N", 0.8333, 0.1667, 0.5393], ["Ga", 0.0, 0.5, 0.4968], ["Ga", 0.1667, 0.8333, 0.4968], ["Ga", 0.0, 0.0, 0.4968], ["Ga", 0.1667, 0.3333, 0.4968], ["Ga", 0.3333, 0.6667, 0.4968], ["Ga", 0.3333, 0.1667, 0.4968], ["Ga", 0.5, 0.5, 0.4968], ["Ga", 0.6667, 0.8333, 0.4968], ["Ga", 0.5, 0.0, 0.4968], ["Ga", 0.6667, 0.3333, 0.4968], ["Ga", 0.8333, 0.6667, 0.4968], ["Ga", 0.8333, 0.1667, 0.4968], ["N", 0.1667, 0.6667, 0.4829], ["N", 0.3333, 1.0, 0.4829], ["N", 0.1667, 0.1667, 0.4829], ["N", 0.3333, 0.5, 0.4829], ["N", 0.5, 0.8333, 0.4829], ["N", 0.5, 0.3333, 0.4829], ["N", 0.6667, 0.6667, 0.4829], ["N", 0.8333, 1.0, 0.4829], ["N", 0.6667, 0.1667, 0.4829], ["N", 0.8333, 0.5, 0.4829], ["N", 0.0, 0.8333, 0.4829], ["N", 1.0, 0.3333, 0.4829], ["Ga", 0.1667, 0.6667, 0.4403], ["Ga", 0.3333, 1.0, 0.4403], ["Ga", 0.1667, 0.1667, 0.4403], ["Ga", 0.3333, 0.5, 0.4403], ["Ga", 0.5, 0.8333, 0.4403], ["Ga", 0.5, 0.3333, 0.4403], ["Ga", 0.6667, 0.6667, 0.4403], ["Ga", 0.8333, 1.0, 0.4403], ["Ga", 0.6667, 0.1667, 0.4403], ["Ga", 0.8333, 0.5, 0.4403], ["Ga", 0.0, 0.8333, 0.4403], ["Ga", 1.0, 0.3333, 0.4403], ["N", 0.0, 0.5, 0.4264], ["N", 0.1667, 0.8333, 0.4264], ["N", 0.0, 0.0, 0.4264], ["N", 0.1667, 0.3333, 0.4264], ["N", 0.3333, 0.6667, 0.4264], ["N", 0.3333, 0.1667, 0.4264], ["N", 0.5, 0.5, 0.4264], ["N", 0.6667, 0.8333, 0.4264], ["N", 0.5, 0.0, 0.4264], ["N", 0.6667, 0.3333, 0.4264], ["N", 0.8333, 0.6667, 0.4264], ["N", 0.8333, 0.1667, 0.4264], ["Ga", 0.0, 0.5, 0.3839], ["Ga", 0.1667, 0.8333, 0.3839], ["Ga", 0.0, 0.0, 0.3839], ["Ga", 0.1667, 0.3333, 0.3839], ["Ga", 0.3333, 0.6667, 0.3839], ["Ga", 0.3333, 0.1667, 0.3839], ["Ga", 0.5, 0.5, 0.3839], ["Ga", 0.6667, 0.8333, 0.3839], ["Ga", 0.5, 0.0, 0.3839], ["Ga", 0.6667, 0.3333, 0.3839], ["Ga", 0.8333, 0.6667, 0.3839], ["Ga", 0.8333, 0.1667, 0.3839], ["N", 0.1667, 0.6667, 0.37], ["N", 0.3333, 1.0, 0.37], ["N", 0.1667, 0.1667, 0.37], ["N", 0.3333, 0.5, 0.37], ["N", 0.5, 0.8333, 0.37], ["N", 0.5, 0.3333, 0.37], ["N", 0.6667, 0.6667, 0.37], ["N", 0.8333, 1.0, 0.37], ["N", 0.6667, 0.1667, 0.37], ["N", 0.8333, 0.5, 0.37], ["N", 0.0, 0.8333, 0.37], ["N", 1.0, 0.3333, 0.37], ["H", 0.3333, 1.0, 0.3478], ["H", 0.1667, 0.1667, 0.3478], ["H", 0.3333, 0.5, 0.3478], ["H", 0.5, 0.8333, 0.3478], ["H", 0.6667, 0.6667, 0.3478], ["H", 0.6667, 0.1667, 0.3478], ["H", 0.8333, 0.5, 0.3478], ["H", 0.0, 0.8333, 0.3478], ["H", 1.0, 0.3333, 0.3478], ["Ga", 0.9951, 0.4929, 0.9991], ["Ga", 0.1649, 0.8324, 0.9997], ["Ga", 0.9944, 0.992, 0.9992], ["Ga", 0.1671, 0.3297, 0.0008], ["Ga", 0.333, 0.6655, 0.0023], ["Ga", 0.334, 0.1673, 0.0018], ["Ga", 0.5006, 0.5016, 0.001], ["Ga", 0.6682, 0.8304, 0.9958], ["Ga", 0.5007, 0.9998, 0.0026], ["Ga", 0.6656, 0.332, 0.0005], ["Ga", 0.8311, 0.6628, 0.9979], ["Ga", 0.831, 0.1581, 0.0018], ["N", 0.1625, 0.6625, 0.0129], ["N", 0.3323, 0.9991, 0.0149], ["N", 0.1641, 0.1618, 0.0138], ["N", 0.331, 0.4979, 0.0145], ["N", 0.5028, 0.8332, 0.0141], ["N", 0.4996, 0.3345, 0.0147], ["N", 0.6672, 0.6673, 0.0136], ["N", 0.8295, 0.9921, 0.0142], ["N", 0.668, 0.1661, 0.0142], ["N", 0.8326, 0.4967, 0.0135], ["N", 0.9983, 0.8271, 0.0138], ["N", 0.9987, 0.3285, 0.014], ["Ga", 0.1655, 0.6662, 0.056], ["Ga", 0.3326, 0.9996, 0.0569], ["Ga", 0.1656, 0.1655, 0.0563], ["Ga", 0.3332, 0.4994, 0.0568], ["Ga", 0.5021, 0.8336, 0.0563], ["Ga", 0.5001, 0.334, 0.0567], ["Ga", 0.6676, 0.668, 0.0557], ["Ga", 0.8323, 0.9976, 0.0562], ["Ga", 0.6672, 0.1671, 0.0568], ["Ga", 0.8335, 0.5005, 0.0559], ["Ga", 0.9994, 0.8321, 0.0559], ["Ga", 0.0, 0.3331, 0.0564], ["N", 0.0, 0.5, 0.0703], ["N", 0.1667, 0.8333, 0.0703], ["N", 0.0, 0.0, 0.0703], ["N", 0.1667, 0.3333, 0.0703], ["N", 0.3333, 0.6667, 0.0703], ["N", 0.3333, 0.1667, 0.0703], ["N", 0.5, 0.5, 0.0703], ["N", 0.6667, 0.8333, 0.0703], ["N", 0.5, 0.0, 0.0703], ["N", 0.6667, 0.3333, 0.0703], ["N", 0.8333, 0.6667, 0.0703], ["N", 0.8333, 0.1667, 0.0703], ["Ga", 0.0, 0.5, 0.1129], ["Ga", 0.1667, 0.8333, 0.1129], ["Ga", 0.0, 0.0, 0.1129], ["Ga", 0.1667, 0.3333, 0.1129], ["Ga", 0.3333, 0.6667, 0.1129], ["Ga", 0.3333, 0.1667, 0.1129], ["Ga", 0.5, 0.5, 0.1129], ["Ga", 0.6667, 0.8333, 0.1129], ["Ga", 0.5, 0.0, 0.1129], ["Ga", 0.6667, 0.3333, 0.1129], ["Ga", 0.8333, 0.6667, 0.1129], ["Ga", 0.8333, 0.1667, 0.1129], ["N", 0.1667, 0.6667, 0.1268], ["N", 0.3333, 1.0, 0.1268], ["N", 0.1667, 0.1667, 0.1268], ["N", 0.3333, 0.5, 0.1268], ["N", 0.5, 0.8333, 0.1268], ["N", 0.5, 0.3333, 0.1268], ["N", 0.6667, 0.6667, 0.1268], ["N", 0.8333, 1.0, 0.1268], ["N", 0.6667, 0.1667, 0.1268], ["N", 0.8333, 0.5, 0.1268], ["N", 0.0, 0.8333, 0.1268], ["N", 1.0, 0.3333, 0.1268], ["Ga", 0.1667, 0.6667, 0.1693], ["Ga", 0.3333, 1.0, 0.1693], ["Ga", 0.1667, 0.1667, 0.1693], ["Ga", 0.3333, 0.5, 0.1693], ["Ga", 0.5, 0.8333, 0.1693], ["Ga", 0.5, 0.3333, 0.1693], ["Ga", 0.6667, 0.6667, 0.1693], ["Ga", 0.8333, 1.0, 0.1693], ["Ga", 0.6667, 0.1667, 0.1693], ["Ga", 0.8333, 0.5, 0.1693], ["Ga", 0.0, 0.8333, 0.1693], ["Ga", 1.0, 0.3333, 0.1693], ["N", 0.0, 0.5, 0.1832], ["N", 0.1667, 0.8333, 0.1832], ["N", 0.0, 0.0, 0.1832], ["N", 0.1667, 0.3333, 0.1832], ["N", 0.3333, 0.6667, 0.1832], ["N", 0.3333, 0.1667, 0.1832], ["N", 0.5, 0.5, 0.1832], ["N", 0.6667, 0.8333, 0.1832], ["N", 0.5, 0.0, 0.1832], ["N", 0.6667, 0.3333, 0.1832], ["N", 0.8333, 0.6667, 0.1832], ["N", 0.8333, 0.1667, 0.1832], ["Ga", 0.0, 0.5, 0.2257], ["Ga", 0.1667, 0.8333, 0.2257], ["Ga", 0.0, 0.0, 0.2257], ["Ga", 0.1667, 0.3333, 0.2257], ["Ga", 0.3333, 0.6667, 0.2257], ["Ga", 0.3333, 0.1667, 0.2257], ["Ga", 0.5, 0.5, 0.2257], ["Ga", 0.6667, 0.8333, 0.2257], ["Ga", 0.5, 0.0, 0.2257], ["Ga", 0.6667, 0.3333, 0.2257], ["Ga", 0.8333, 0.6667, 0.2257], ["Ga", 0.8333, 0.1667, 0.2257], ["N", 0.1667, 0.6667, 0.2396], ["N", 0.3333, 1.0, 0.2396], ["N", 0.1667, 0.1667, 0.2396], ["N", 0.3333, 0.5, 0.2396], ["N", 0.5, 0.8333, 0.2396], ["N", 0.5, 0.3333, 0.2396], ["N", 0.6667, 0.6667, 0.2396], ["N", 0.8333, 1.0, 0.2396], ["N", 0.6667, 0.1667, 0.2396], ["N", 0.8333, 0.5, 0.2396], ["N", 0.0, 0.8333, 0.2396], ["N", 1.0, 0.3333, 0.2396], ["H", 0.3333, 1.0, 0.2618], ["H", 0.1667, 0.1667, 0.2618], ["H", 0.3333, 0.5, 0.2618], ["H", 0.5, 0.8333, 0.2618], ["H", 0.6667, 0.6667, 0.2618], ["H", 0.6667, 0.1667, 0.2618], ["H", 0.8333, 0.5, 0.2618], ["H", 0.0, 0.8333, 0.2618], ["H", 1.0, 0.3333, 0.2618], ["Mg", 0.6031, 0.1958, 0.7774], ["Al", 0.5134, 0.0043, 0.8967], ["O", 0.8151, 0.6383, 0.959], ["O", 0.6806, 0.9857, 0.8182], ["Al", 0.7716, 0.036, 0.7831], ["Mg", 0.9306, 0.8196, 0.6797], ["O", 0.3713, 0.0754, 0.693], ["O", 0.9887, 0.983, 0.8571], ["O", 0.1818, 0.234, 0.818], ["Al", 0.092, 0.6386, 0.8439], ["O", 0.8492, 0.1427, 0.9614], ["Mg", 0.3724, 0.255, 0.8265], ["O", 0.6151, 0.2188, 0.8191], ["O", 0.9323, 0.0451, 0.7968], ["O", 0.1628, 0.0349, 0.7594], ["O", 0.4481, 0.0249, 0.7567], ["Al", 0.6025, 0.5874, 0.8314], ["Al", 0.7933, 0.5363, 0.7531], ["Mg", 0.3613, 0.8245, 0.7796], ["O", 0.617, 0.6584, 0.7], ["O", 0.922, 0.4249, 0.6992], ["O", 0.1582, 0.3275, 0.6499], ["O", 0.3175, 0.9487, 0.8083], ["Al", 0.796, 0.5391, 0.8789], ["Al", 0.5344, 0.8228, 0.8384], ["O", 0.8439, 0.1838, 0.6498], ["Al", 0.3371, 0.9594, 0.8454], ["Mg", 0.2724, 0.6377, 0.8915], ["Mg", 0.1702, 0.6901, 0.6646], ["O", 0.1581, 0.5173, 0.8517], ["Mg", 0.88, 0.7952, 0.9325], ["O", 0.0308, 0.2521, 0.7053], ["O", 0.4843, 0.0081, 0.9617], ["Mg", 0.0662, 0.8676, 0.7346], ["Mg", 0.3305, 0.419, 0.6712], ["Mg", 0.1411, 0.1946, 0.7759], ["Mg", 0.8021, 0.8038, 0.8596], ["O", 0.3434, 0.1744, 0.9606], ["N", 0.6774, 0.1737, 0.7017], ["Mg", 0.465, 0.6295, 0.7804], ["Mg", 0.7623, 0.4168, 0.8209], ["Al", 0.6806, 0.1531, 0.6631], ["Al", 0.5536, 0.4915, 0.7166], ["Mg", 0.8418, 0.8358, 0.7849], ["Al", 0.3449, 0.6715, 0.7172], ["O", 0.6832, 0.0511, 0.91], ["O", 0.1962, 0.6723, 0.7054], ["O", 0.1806, 0.8586, 0.6496], ["O", 0.3429, 0.1167, 0.8578], ["Al", 0.6453, 0.6637, 0.6616], ["O", 0.9881, 0.9664, 0.9605], ["O", 0.78, 0.2263, 0.8636], ["Al", 0.9977, 0.2966, 0.9486], ["Al", 0.4791, 0.5277, 0.8853], ["O", 0.7157, 0.8811, 0.7574], ["O", 0.979, 0.7131, 0.706], ["O", 0.1066, 0.6162, 0.9112], ["Al", 0.9421, 0.3617, 0.7757], ["Mg", 0.2785, 0.4364, 0.8335], ["O", 0.0282, 0.6703, 0.8132], ["O", 0.4226, 0.7375, 0.8097], ["N", 0.501, 0.961, 0.8581], ["Al", 0.0536, 0.0409, 0.8928], ["O", 0.3457, 0.7035, 0.6493], ["N", 0.4549, 0.474, 0.8082], ["O", 0.2046, 0.7969, 0.8615], ["O", 0.1863, 0.8161, 0.7607], ["O", 0.2181, 0.1765, 0.908], ["Al", 0.0208, 0.5875, 0.7178], ["Al", 0.4884, 0.6639, 0.9451], ["O", 0.0324, 0.9937, 0.6499], ["O", 0.8968, 0.7221, 0.7628], ["O", 0.298, 0.5006, 0.7063], ["O", 0.4398, 0.3466, 0.6949], ["Al", 0.6777, 0.8314, 0.7193], ["O", 0.2728, 0.2964, 0.7432], ["O", 0.7013, 0.4632, 0.7187], ["Al", 0.2051, 0.0123, 0.6672], ["N", 0.6466, 0.305, 0.6557], ["O", 0.1594, 0.3223, 0.96], ["O", 0.8045, 0.6838, 0.6503], ["O", 0.6319, 0.3117, 0.9612], ["O", 0.1992, 0.8542, 0.9593], ["Mg", 0.9892, 0.0858, 0.6829], ["N", 0.7872, 0.1903, 0.766], ["Al", 0.9623, 0.366, 0.8499], ["O", 0.3887, 0.7014, 0.7525], ["O", 0.5097, 0.8307, 0.7017], ["Mg", 0.1681, 0.0184, 0.9438], ["Al", 0.5024, 0.3988, 0.7786], ["Mg", 0.0129, 0.3588, 0.669], ["Al", 0.9519, 0.4753, 0.9222], ["Al", 0.7646, 0.9956, 0.9367], ["N", 0.5565, 0.6845, 0.8601], ["O", 0.3678, 0.3734, 0.8646], ["O", 0.6801, 0.4228, 0.78], ["O", 0.4652, 0.1328, 0.9093], ["O", 0.4848, 0.5126, 0.961], ["O", 0.6757, 0.4921, 0.8496], ["O", 0.927, 0.5133, 0.8605], ["O", 0.034, 0.5193, 0.6473], ["Mg", 0.4936, 0.0228, 0.7167], ["Al", 0.1732, 0.362, 0.7293], ["O", 0.5388, 0.9972, 0.6483], ["O", 0.4096, 0.215, 0.7836], ["O", 0.6371, 0.8093, 0.6478], ["Mg", 0.1558, 0.8027, 0.9018], ["O", 0.4997, 0.5167, 0.6475], ["Mg", 0.6662, 0.4772, 0.938], ["Al", 0.0169, 0.116, 0.8321], ["Mg", 0.3274, 0.3452, 0.9381], ["O", 0.9771, 0.4418, 0.9599], ["O", 0.7934, 0.4555, 0.9114], ["O", 0.9583, 0.3172, 0.9124], ["O", 0.3669, 0.8471, 0.9116], ["Al", 0.5051, 0.8349, 0.6624], ["Al", 0.4682, 0.2332, 0.6721], ["Al", 0.7434, 0.363, 0.6942], ["O", 0.3588, 0.6976, 0.962], ["O", 0.7516, 0.7377, 0.8187], ["Al", 0.3017, 0.0217, 0.7759], ["O", 0.114, 0.0074, 0.6997], ["O", 0.0879, 0.3526, 0.7623], ["O", 0.5443, 0.5312, 0.7521], ["O", 0.8267, 0.9174, 0.6983], ["Al", 0.346, 0.8414, 0.9491], ["O", 0.9278, 0.3773, 0.8132], ["O", 0.3265, 0.1694, 0.6473], ["Al", 0.3812, 0.2353, 0.8877], ["Al", 0.6498, 0.1099, 0.8388], ["Mg", 0.8503, 0.2168, 0.7242], ["O", 0.4987, 0.3999, 0.9095], ["Al", 0.4917, 0.1634, 0.9469], ["O", 0.9927, 0.2213, 0.8588], ["Al", 0.8559, 0.1649, 0.8898], ["Mg", 0.2767, 0.1487, 0.7235], ["N", 0.6596, 0.8233, 0.9534], ["O", 0.8072, 0.6936, 0.8927], ["Al", 0.0354, 0.6868, 0.777], ["N", 0.9554, 0.5211, 0.7556], ["O", 0.0647, 0.9047, 0.9102], ["O", 0.3965, 0.5798, 0.9124], ["O", 0.9022, 0.0428, 0.9083]]}, "definitions": "The barrier for holes is the channel's valence edge less the insulator's, and that for electrons is the insulator's conduction edge less the channel's. By our own rule, the glass's valence edge passes over one filled level for every 20 anions, which in oxides usually puts it 0.2 to 0.7 eV under the highest, and with nitrogen can put it further. Its conduction edge passes over up to as many empty levels that are spread over fewer than ten atoms.", "run_times": ["r²SCAN and HSE06 on the channel's crystal (4 atoms): 11 s on 16 vCPUs (Intel Xeon).", "melt, quench and vibrations of the glass with PET-MAD, 6 runs (130 atoms): 2,244 to 2,586 s each on 4 vCPUs (AMD EPYC).", "r²SCAN relaxation of the glass in the DFT code, 6 runs (130 atoms): 217 to 1,119 s each on 16 vCPUs (Intel Xeon).", "levels of the glass in the DFT code, once with HSE06 and twice with dielectric-dependent PBE0, 6 runs (130 atoms): 269 to 366 s each on 16 vCPUs (Intel Xeon).", "melt and quench of the insulator on the channel with PET-MAD, 10 runs (311 atoms): 1,454 to 2,115 s each on 16 vCPUs (AMD EPYC).", "r²SCAN relaxation of the stack in the DFT code, 10 runs (401 atoms): 315 to 1,125 s each on 16 vCPUs (Intel Xeon)."]}